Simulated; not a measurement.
{"formula": "TlBaMoF6", "space_group": "P-31c", "property": "effective masses", "method": {"name": "r²SCAN+U without spin–orbit coupling or phonons, as the bare bands' conductivity masses, averaged over each edge's carriers at 300 K", "program": "The DFT code and BoltzTraP2 26.3.1"}, "notes": ["A carrier's mass is the harmonic mean over directions.", "The distance to the next band is the least at one k-point, among the states within 0.1 eV of the edge.", "A density-of-states mass is that of one band with both spins which would hold as many carriers.", "Spin–orbit coupling on its heavy atoms can change the masses markedly.", "The moments are held in their order, which a real crystal may have lost at 300 K. Another order, even of nearly the same energy, can halve or double a heavy mass.", "These masses can depend strongly on the U, and with the same U two codes differed by a quarter in one of our tests. Real carriers in such a crystal may hop as small polarons, which are left out.", "Coordinates of k are in the reciprocal axes of the conventional cell.", "The remaining notes are on the crystal's structure and ground state.", "The gap in r²SCAN+U may be too narrow, but a U on Mo or W can also open a gap in a crystal that is really a metal.", "r²SCAN+U can choose the wrong magnetic order, or give one to a crystal that really has none."], "caution": "Some of these results are doubtful; see the notes after them.", "values": {"electron_mass_mₑ": 0.8, "electron_masses_by_direction_mₑ": {"in the ab plane": 2.1, "along c": 0.36}, "electron_density_of_states_mass_mₑ": 0.69, "effective_density_of_conduction_states_at_300_K_per_cm3": 1.4e+19, "conduction_bottom_at": "Γ", "distance_to_the_next_conduction_band_of_its_spin_eV": 1.5, "distance_to_the_conduction_bottom_of_the_other_spin_eV": 0.1, "hole_mass_mₑ": 4.1, "hole_masses_by_direction_mₑ": {"in the ab plane": 3.7, "along c": 5.4}, "hole_density_of_states_mass_mₑ": 3.4, "effective_density_of_valence_states_at_300_K_per_cm3": 1.6e+20, "valence_top_at": "near k = (0.67, −0.33, 0.27)", "distance_to_the_next_valence_band_of_its_spin_eV": 0.06, "distance_to_the_valence_top_of_the_other_spin_eV": 1.38}, "structure": {"cell": {"a": 6.678, "c": 8.389}, "sites": [["Tl", "2b", 0, 0, 0], ["Ba", "2c", "1/3", "2/3", 0.25], ["Mo", "2d", "2/3", "1/3", 0.25], ["F", "12i", 0.0636, 0.4029, 0.625]], "relaxed_in": "r²SCAN+U (U = 2.7 eV on Mo)", "starting_structure": "a calculated one from the Alexandria database"}, "ground_state": {"method": "r²SCAN+U", "program": "dft", "energy_above_hull_meV_per_atom": 56, "magnetic_order": "ferromagnetic", "kind_of_order_is_decided_in_this_method": false}, "notes_on_the_results": {"notes": ["The remaining notes are on the crystal's structure and ground state.", "The magnetic order is undecided, since the lowest states are too close to rank with confidence.", "The gap depends on the order: in r²SCAN+U and on the same k-points, another state, with opposed spins and no net moment, has a gap that is 0.17 eV wider."], "on_the_method": {"known_error": "We have no test on magnets or on bands as narrow as its holes', whose masses depend strongly on the functional and the U, and whose real carriers often hop as small polarons."}}, "run_times": {"this_property": ["r²SCAN+U single point with band energies, 6 runs (18 atoms, 150 k-points, spin-polarised): from 5 s (bands at 1 k-point) to 65 s (bands at 320 k-points) on 16 vCPUs, summing to 3.2 min.", "BoltzTraP2, band interpolation and Boltzmann transport (18 atoms, 8 bands, 388 irreducible k-points): 9 s on 4 vCPUs (Intel Xeon).", "Together these used 52 vCPU-minutes."]}}